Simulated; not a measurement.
{"formula": "Rb2PbMgF6", "space_group": "Fm-3m", "property": "orbital make-up of the electronic states", "method": {"name": "r²SCAN, with Löwdin's projections of the states", "program": "our DFT code", "known_error": "In our tests on 61 crystals, our DFT code and VASP agreed within 0.05 eV on a centre and 1 point on a share nine times in ten, but another choice of orbitals often changes a share by 10 to 60% of itself, and typically moves a centre by 0.1 eV, or by 0.3 for an early metal's d and 0.7 for a metal's p."}, "notes": ["Our DFT code projects the states on free atoms' orbitals, made orthogonal by Löwdin's method, and our own script averages over energy, so counts and shares are approximate.", "A shell's centre is the mean energy of the middle 80% of its filled states, over all its element's atoms, and its marks are the means around their 10% and 90% points. Its count includes its share of the bonds, so a formally empty shell has one too.", "What a shell has below the lowest energy that is counted, as in the 2s bands of N, O and F, is left out, so its count can be short.", "Energies are from the valence-band top, and states are counted down to −12 eV, or −17 for Rb 4p and Pb 6s. A shell may have gaps between its marks, so its centre is a mean and needn't be a level. Weight in a distant band can pull a mark far out, and the centre too.", "The shares of the highest filled and the lowest empty state are means over any states that are degenerate with them. Those within 0.3 eV can differ, since a flatter band nearby can outweigh that state.", "The rest of the states lies in shells that aren't named, such as most elements' outer s, or in no orbital, as between the atoms. Most metals' empty p shells aren't projected on, so their neighbours' counts and shares take in part of that weight.", "These states are calculated without spin–orbit coupling, which would split Pb 6p and Rb 4p.", "The remaining notes are on the crystal's structure and ground state.", "Without spin–orbit coupling, the gap in r²SCAN of a halide of Tl or Pb is typically about 10% too narrow.", "With spin–orbit coupling a gap in r²SCAN is usually too narrow, so it needn't be nearer the real one than the gap without."], "values": {"filled_shells": {"Rb 4p": {"electrons_per_atom": 6.0, "centre_eV": -8.76, "lower_mark_eV": -8.9, "upper_mark_eV": -8.7}, "Pb 6s": {"electrons_per_atom": 1.9, "centre_eV": -4.29, "lower_mark_eV": -6.7, "upper_mark_eV": -0.1}, "Pb 6p": {"electrons_per_atom": 0.7, "centre_eV": -3.55, "lower_mark_eV": -6.0, "upper_mark_eV": -2.5}, "F 2p": {"electrons_per_atom": 5.8, "centre_eV": -2.52, "lower_mark_eV": -3.8, "upper_mark_eV": -1.7}}, "shares_within_0.3_eV_of_the_valence_band_top_percent": {"F 2p": 62, "Pb 6s": 35, "the rest": 3}, "shares_within_0.3_eV_of_the_conduction_band_bottom_percent": {"Pb 6p": 62, "F 2p": 8, "Pb 6s": 1, "the rest": 29}, "shares_of_the_highest_filled_state_percent": {"F 2p": 63, "Pb 6s": 36, "the rest": 1}, "shares_of_the_lowest_empty_state_percent": {"Pb 6p": 62, "F 2p": 6, "the rest": 32}}, "structure": {"cell": {"a": 8.801}, "sites": [["Rb", "8c", 0.25, 0.25, 0.25], ["Pb", "4a", 0, 0, 0], ["Mg", "4b", 0.5, 0.5, 0.5], ["F", "24e", 0.2739, 0, 0]], "relaxed_in": "r²SCAN", "starting_structure": "a calculated one from the Alexandria database"}, "ground_state": {"method": "r²SCAN", "program": "our DFT code", "energy_above_hull_meV_per_atom": 19, "magnetic_order": "none"}, "notes_on_the_results": {"notes": ["The highest energy at which Rb 4p holds most of the states is −8.61 eV, and the next band begins 1.65 eV above that."]}, "run_times": {"this_property": ["Our DFT code, r²SCAN single point with density of states (10 atoms, 5×5×5 k-mesh, 11×11×11 k-mesh for the density of states): 6 s on 16 vCPUs (Intel Xeon)."]}}